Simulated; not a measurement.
{"formula": "Sr2Pd2Ag", "space_group": "C2/c", "property": "relaxed structure and formation energy", "method": {"name": "r²SCAN", "program": "dft", "known_error": "On alloys and other crystals with few anions or none in our tests, it missed measured formation enthalpies by 0.05 eV per atom and volumes by 1.5% on average. Its competing phases and elements may have used any of our builds. Put on one zero, their energies agreed within 0.13 meV per atom in nine of ten, but about one magnetic run in fifty ended in another state."}, "notes": ["A learned potential took the relaxation's first steps, and DFT finished it. No distortion of lower symmetry was looked for, except any that an order of spins or orbitals brings, so the crystal may be unstable against one.", "The hull is built from a list of measured and predicted phases of these elements, in the same method. Most of those were relaxed by a learned potential and then loosely by DFT, which in a few left the potential's cell as it was.", "In our tests the cohesive energies of 22 transition metals missed by 0.4 eV per atom on average, and a compound carries its elements' errors in proportion.", "The states at the Fermi level are averaged over about 0.1 eV.", "The formation energy is relative to fcc Sr (ferromagnetic in r²SCAN, unlike the real metal; the moments lower that metal by about 8 meV per Sr atom), fcc Pd (ferromagnetic in r²SCAN, unlike the real metal; the moments lower that metal by about 10 meV per Pd atom) and fcc Ag."], "values": {"formation_energy_eV_per_atom": -0.541, "energy_above_hull_meV_per_atom": 9, "cohesive_energy_eV_per_atom": 3.47, "band_gap_eV": 0.0, "states_at_fermi_level_per_eV_per_atom": 0.29, "unenhanced_sommerfeld_coefficient_mJ_per_K2_per_mol_of_atoms": 0.68, "density_g_per_cm3": 6.75, "volume_Å3_per_atom": 24.39, "magnetic_order": "none", "dimensions_of_bonding": 3, "is_polar": false, "nearest_neighbours_Å": {"Pd–Pd": 2.75, "Pd–Ag": 2.77, "Sr–Pd": 3.11}, "neighbours": {"Sr": "6 Pd at 3.11 to 3.30 Å, 4 Ag at 3.45 to 3.57 Å and 5 Sr (2 at 3.72, 2 at 3.83 and 1 at 3.86 Å)", "Pd": "2 Pd at 2.75 and 3.11 Å, 2 Ag at 2.77 and 2.79 Å and 6 Sr at 3.11 to 3.30 Å", "Ag": "4 Pd (2 at 2.77 and 2 at 2.79 Å) and 8 Sr at 3.45 to 3.57 Å [distorted icosahedron]"}, "lowest_mixture_of_other_formulas": [{"formula": "Sr2Pd3", "space_group": "Cmce", "share_of_atoms": 0.6, "formation_energy_eV_per_atom": -0.644, "structure_is_from": "OQMD"}, {"formula": "SrAg2", "space_group": "Imma", "share_of_atoms": 0.24, "formation_energy_eV_per_atom": -0.287, "structure_is_from": "the Materials Project"}, {"formula": "Sr2PdAg", "space_group": "P2_1/m", "share_of_atoms": 0.16, "formation_energy_eV_per_atom": -0.463, "structure_is_from": "OQMD"}], "energy_above_that_mixture_meV_per_atom": -12}, "structure": {"cell": {"a": 10.158, "b": 5.832, "c": 8.507, "beta": 104.6}, "sites": [["Sr", "8f", 0.1494, 0.1447, 0.1505], ["Pd", "8f", 0.1325, 0.3645, 0.5028], ["Ag", "4e", 0, 0.6516, 0.25]], "relaxed_in": "r²SCAN", "before_relaxation": {"source": "a calculated one from the Open Quantum Materials Database", "space_group": "C2/c", "cell": {"a": 10.258, "b": 5.849, "c": 8.511, "beta": 104.49}, "sites": [["Sr", "8f", 0.1492, 0.1454, 0.1502], ["Pd", "8f", 0.1335, 0.3631, 0.5023], ["Ag", "4e", 0, 0.6542, 0.25]]}}, "notes_on_the_results": {"notes": ["The crystal lies 9 meV per atom above another structure of this formula, one built by analogy with a form of Ca₂Pd₂Ag, in space group Immm. That structure has a formation energy of −0.550 eV per atom and 24.5 Å³ per atom, and is listed with 5 atoms in its primitive cell. On its own mesh of k-points, that structure's gap is zero in r²SCAN.", "No lower state came from starting with parallel spins.", "Its electrons could fill whole bands, but these overlap the next by at least 1.45 eV."]}, "run_times": {"relaxation_and_ground_state": ["The learned potential PET-MAD, first guess at the structure, which DFT may not use (10 atoms): 12 s on 4 vCPUs (AMD EPYC).", "r²SCAN single point, 2 runs (10 atoms): 12 s (147 k-points, light settings) and 14 s (48 k-points, spin-polarised) on 4 vCPUs.", "r²SCAN single point, 3 runs (10 atoms): from 8 s (147 k-points, spin-polarised, light settings) to 12 s (405 k-points) on 16 vCPUs (AMD EPYC), summing to 29 s.", "r²SCAN relaxation (10 atoms, 192 k-points, 4 steps): 11 s on 16 vCPUs (AMD EPYC).", "r²SCAN single point with band energies (10 atoms, 200 k-points, bands at 268 k-points): 21 s on 16 vCPUs (AMD EPYC).", "Together these used 19 vCPU-minutes."]}}